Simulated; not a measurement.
{"material": "amorphous Sn₇₃Zr₂₇ oxide", "nominal_atomic_percent": {"O": 66.67, "Sn": 24.33, "Zr": 9.0}, "how_its_cells_were_made": "The learned potential PET-MAD-S 1.6 cooled 6 melts of about 100 atoms (starting temperature 3600 to 4200 K) at 82 to 240 K/ps, with its pressure corrected to DFT's, to 45% of their starting temperature, and then to 300 K in a few ps. VASP, in r²SCAN+rVV10 without spin, then relaxed each glass's atoms and volume at 0 K. Springs kept the hot anions from pairing. So fast a quench leaves more disorder than a real glass has, and the composition may really crystallise or unmix.", "cell": "Number 2 of 6. One cell's values scatter about the glass's.", "atoms_in_the_cell": {"O": 66, "Sn": 24, "Zr": 9}, "structure": {"method": "A learned potential's quench, last relaxed in r²SCAN+rVV10 by our DFT code.", "cubic_cell_side_angstrom": 10.926, "positions_angstrom": {"O": [[7.25, 9.97, 5.27], [2.26, 0.21, 0.18], [0.39, 9.21, 1.35], [1.31, 10.19, 3.67], [0.63, 4.48, 8.68], [7.21, 0.64, 7.88], [0.97, 4.29, 6.14], [7.11, 1.01, 2.85], [1.08, 7.19, 3.5], [4.79, 0.15, 6.16], [9.72, 10.8, 2.42], [10.64, 4.74, 3.1], [2.64, 1.02, 2.87], [5.02, 10.23, 3.51], [10.36, 3.63, 10.88], [10.82, 2.01, 2.14], [1.66, 6.89, 7.35], [10.38, 6.15, 5.27], [5.16, 1.5, 9.4], [8.13, 4.63, 6.47], [5.57, 4.93, 5.08], [8.59, 9.06, 10.88], [4.86, 9.53, 0.41], [6.76, 2.25, 5.66], [7.8, 3.08, 1.17], [3.27, 0.25, 8.63], [9.82, 6.33, 8.14], [9.08, 8.74, 8.48], [5.4, 7.66, 5.87], [5.94, 3.78, 7.7], [4.93, 1.59, 1.08], [0.13, 9.28, 6.55], [2.69, 8.95, 5.39], [1.31, 1.83, 8.91], [0.36, 7.37, 10.12], [4.03, 8.82, 8.26], [9.82, 0.84, 10.77], [6.63, 6.42, 8.33], [9.72, 3.01, 7.54], [4.03, 5.77, 7.46], [6.66, 9.38, 9.07], [4.52, 1.96, 4.29], [9.66, 8.43, 3.83], [4.92, 4.24, 2.4], [3.07, 6.09, 5.02], [7.31, 0.47, 0.26], [1.07, 5.43, 0.68], [4.23, 6.48, 10.2], [5.43, 7.32, 2.97], [7.75, 7.03, 4.9], [1.16, 9.57, 8.91], [6.06, 4.26, 10.63], [3.18, 6.56, 2.06], [7.73, 5.4, 2.82], [3.44, 3.84, 9.25], [8.08, 2.52, 9.45], [2.7, 8.26, 0.34], [2.23, 3.92, 3.21], [9.82, 6.98, 1.66], [6.61, 6.96, 0.37], [1.81, 0.75, 5.98], [3.19, 3.13, 6.59], [2.41, 2.82, 0.8], [8.61, 5.78, 10.32], [10.03, 0.51, 8.2], [7.26, 9.14, 2.37]], "Sn": [[9.27, 8.95, 1.83], [0.76, 3.72, 1.65], [3.48, 7.61, 6.67], [0.56, 8.7, 4.71], [6.72, 6.08, 6.31], [6.51, 8.5, 4.2], [7.46, 5.15, 0.93], [10.3, 2.27, 9.39], [10.11, 4.88, 6.86], [3.74, 2.65, 2.43], [1.02, 0.18, 7.63], [5.08, 5.14, 9.09], [10.6, 5.53, 10.1], [8.85, 1.44, 1.62], [2.93, 9.6, 9.89], [9.3, 6.35, 3.56], [2.34, 4.6, 7.66], [6.46, 2.29, 10.71], [4.37, 5.75, 3.54], [4.96, 3.22, 5.89], [7.69, 7.64, 9.65], [5.96, 10.64, 1.65], [6.25, 0.61, 4.66], [0.07, 8.0, 8.19]], "Zr": [[5.33, 10.65, 8.08], [3.07, 0.03, 4.68], [3.13, 1.9, 9.99], [0.97, 0.18, 1.85], [1.28, 5.3, 4.41], [4.61, 7.5, 0.88], [7.69, 2.67, 7.47], [1.25, 7.33, 1.36], [8.48, 10.57, 9.33]]}}, "density": {"method": "The volume that VASP's r²SCAN+rVV10 gave after the learned potential's quench.", "known_error": "It was 4% from the measured density (root mean square) in 45 oxide glasses and dense films.", "g_per_cm3": 6.02}, "thermal_conductivity": {"method": "Calculated by the harmonic theory of Allen and Feldman, in r²SCAN+rVV10 without spin, by our plane-wave PAW DFT code. That relaxed the cell's atoms again at its volume, to 0.003 eV/Å, and found its force constants by perturbation theory, at 500 eV and Γ. They were interpolated to 4×4×4 wavevectors, with the long-ranged forces of the Born charges. A mode's diffusivity sums its couplings to the others by the heat flux, and we gave that sum's delta function a Gaussian's standard deviation of 1.1 meV, which is four spacings of the lower half of the modes. The modes have Bose–Einstein statistics, and the structure is frozen at every temperature. Anharmonicity, the long free paths of sound waves, any electrons' heat and a film's interfaces are left out.", "known_error": "It usually reads low, and it failed its check on films. For about 55 bulk oxide glasses at room temperature, it gave a median 0.8 of the measured value, and 0.65 to 1.1 for eight in ten. About a quarter of those were measured as diffusivities, which we multiplied by our own heat capacities. For 19 oxide and nitride films the median was 0.8 too, but that range was 0.5 to 1.6, and it predicted the changes between one laboratory's films no better than assuming none. In–Zn and In–Ga–Zn oxides read 0.45 to 0.75, and no oxide of Hf or Zr could be checked. Other temperatures are nearly unchecked, and the cold values can be much lower still, as Si₃N₄'s was at 100 K.", "at_300_k_w_per_m_k": 0.813, "along_x_y_and_z_at_300_k_w_per_m_k": [0.814, 0.855, 0.77], "by_temperature_w_per_m_k": {"100 K": 0.411, "150 K": 0.564, "200 K": 0.676, "250 K": 0.756, "300 K": 0.813, "400 K": 0.884, "500 K": 0.923, "600 K": 0.947}}, "dielectric_response": {"method": "Perturbation theory in r²SCAN+rVV10 by our DFT code, on a shifted 2×2×2 mesh, with the ions' part from the harmonic modes at Γ. One soft mode can dominate that part in a cell.", "known_error": "These weren't themselves checked against measurements. In 356 oxide cells both constants were a median 2% above those of a method in VASP, whose static constant erred by about 25% against measured oxides. That one was 1.6 to 1.8 times too high for five of nine films with much La or Zr, and only 0.4 to 0.6 of the four highest measured constants, those of Nb₂O₅, SrTa₂O₆, LaLuO₃ and a bismuth borate.", "electronic_dielectric_constant": 4.17, "static_dielectric_constant": 14.6, "mean_born_charges_e": {"O": -2.19, "Sn": 4.15, "Zr": 4.96}}, "notes_on_the_results": {"remarks": ["2 of the 6 melts showed Bragg peaks at first, and ended amorphous only when cooled again, faster."]}, "run_times": ["r²SCAN+rVV10 relaxation, perturbation theory with a field and Allen–Feldman sums in our DFT code (99 atoms): 591 s on 16 vCPUs (AMD EPYC)."]}